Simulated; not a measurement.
{"formula": "MnGaO3", "space_group": "Cmcm", "property": "infrared spectrum", "method": {"name": "r²SCAN+U (U = 1.7 eV on Mn), from the harmonic vibrations at Γ and the Born charges, with those charges from Berry phases, and with the electronic permittivity in HSE06", "program": "dft", "known_error": "In our tests of r²SCAN on 200 measured infrared and Raman lines of 41 crystals, half of the frequencies were within 1.6% and nine in ten within 7%, soft ones worst, but no intensity was compared with a measurement; none of those tests was on a magnet."}, "notes": ["In our tests HSE06's electronic permittivity was 5% below the measured one in MnO, and 7 to 25% below PBEsol+U's in four oxides.", "By symmetry, the optical modes are 4Ag + 3B1g + B2g + 4B3g, seen in Raman spectra alone; 5B1u + 5B2u + 3B3u, seen in infrared spectra alone; and 2Au, seen in neither.", "Only a few kinds of bond are examined in naming a mode's motion, so it may also stretch others.", "The lines are at their harmonic, transverse frequencies. Stability away from Γ wasn't calculated. Intensities are areas, averaged over directions and for a mole of the formula as it's written. A relative one has the largest as 100, and is null where symmetry forbids the line. Brackets give the direction of the field that is absorbed. Only the main shares of the kinetic energy are given.", "The remaining notes are on the crystal's structure and ground state.", "In our tests on oxides, the gap in r²SCAN with a U missed measured ones by 0.5 eV on average, and was about as often too wide as too narrow.", "r²SCAN+U can choose the wrong magnetic order, or give one to a crystal that really has none.", "With a U, an order of the d orbitals can distort a crystal far more than it really does."], "caution": "The crystal's structure or ground state is in some doubt; see the notes after the results.", "values": {"infrared_active_lines": 13, "strongest_line_cm-1": 450, "its_intensity_km_per_mol": 1352, "total_intensity_km_per_mol": 3558, "highest_polar_longitudinal_frequency_cm-1": 759, "lines": [{"frequency_cm-1": 101, "symmetry": "B1g", "relative_intensity": null, "raman_active": true, "kinetic_energy": "Ga 82%, O 18%"}, {"frequency_cm-1": 103, "symmetry": "B1u (∥ c)", "relative_intensity": 1, "raman_active": false, "kinetic_energy": "Mn 83%, O 17%"}, {"frequency_cm-1": 105, "symmetry": "Ag", "relative_intensity": null, "raman_active": true, "kinetic_energy": "Ga 82%, O 18%"}, {"frequency_cm-1": 105, "symmetry": "Au", "relative_intensity": null, "raman_active": false, "kinetic_energy": "Mn 71%, O 29%"}, {"frequency_cm-1": 139, "symmetry": "B2u (∥ b)", "relative_intensity": 1, "raman_active": false, "kinetic_energy": "Mn 59%, Ga 34%"}, {"frequency_cm-1": 147, "symmetry": "B3u (∥ a)", "relative_intensity": 0, "raman_active": false, "kinetic_energy": "Ga 43%, Mn 40%, O 17%"}, {"frequency_cm-1": 176, "symmetry": "B3g", "relative_intensity": null, "raman_active": true, "kinetic_energy": "Ga 68%, O 32%"}, {"frequency_cm-1": 205, "symmetry": "B2u (∥ b)", "relative_intensity": 3, "raman_active": false, "kinetic_energy": "Mn 70%, O 23%"}, {"frequency_cm-1": 227, "symmetry": "B1u (∥ c)", "relative_intensity": 29, "raman_active": false, "kinetic_energy": "O 79%, Mn 19%"}, {"frequency_cm-1": 270, "symmetry": "B1u (∥ c)", "relative_intensity": 24, "raman_active": false, "kinetic_energy": "Ga 53%, O 25%, Mn 22%"}, {"frequency_cm-1": 335, "symmetry": "B2u (∥ b)", "relative_intensity": 34, "raman_active": false, "kinetic_energy": "O 77%, Mn 20%"}, {"frequency_cm-1": 346, "symmetry": "Ag", "relative_intensity": null, "raman_active": true, "kinetic_energy": "O 96%"}, {"frequency_cm-1": 356, "symmetry": "B3g", "relative_intensity": null, "raman_active": true, "kinetic_energy": "O 96%"}, {"frequency_cm-1": 364, "symmetry": "B1u (∥ c)", "relative_intensity": 0, "raman_active": false, "kinetic_energy": "O 71%, Mn 24%"}, {"frequency_cm-1": 392, "symmetry": "B2g", "relative_intensity": null, "raman_active": true, "kinetic_energy": "O 100%", "motion": "stretches Mn–O"}, {"frequency_cm-1": 395, "symmetry": "B1g", "relative_intensity": null, "raman_active": true, "kinetic_energy": "O 98%", "motion": "stretches Mn–O"}, {"frequency_cm-1": 426, "symmetry": "B3g", "relative_intensity": null, "raman_active": true, "kinetic_energy": "O 79%, Ga 21%"}, {"frequency_cm-1": 449, "symmetry": "Au", "relative_intensity": null, "raman_active": false, "kinetic_energy": "O 71%, Mn 29%", "motion": "stretches Mn–O"}, {"frequency_cm-1": 450, "symmetry": "B3u (∥ a)", "relative_intensity": 100, "raman_active": false, "kinetic_energy": "O 71%, Mn 28%", "motion": "stretches Mn–O"}, {"frequency_cm-1": 608, "symmetry": "B1u (∥ c)", "relative_intensity": 21, "raman_active": false, "kinetic_energy": "O 81%, Mn 19%", "motion": "stretches Mn–O and Ga–O"}, {"frequency_cm-1": 627, "symmetry": "B1g", "relative_intensity": null, "raman_active": true, "kinetic_energy": "O 84%, Ga 16%", "motion": "stretches Ga–O"}, {"frequency_cm-1": 627, "symmetry": "B3u (∥ a)", "relative_intensity": 19, "raman_active": false, "kinetic_energy": "O 84%, Ga 16%", "motion": "stretches Ga–O"}, {"frequency_cm-1": 651, "symmetry": "Ag", "relative_intensity": null, "raman_active": true, "kinetic_energy": "O 99%", "motion": "stretches Ga–O"}, {"frequency_cm-1": 664, "symmetry": "B2u (∥ b)", "relative_intensity": 30, "raman_active": false, "kinetic_energy": "O 85%", "motion": "stretches Ga–O"}, {"frequency_cm-1": 666, "symmetry": "Ag", "relative_intensity": null, "raman_active": true, "kinetic_energy": "O 87%", "motion": "stretches Ga–O"}, {"frequency_cm-1": 671, "symmetry": "B3g", "relative_intensity": null, "raman_active": true, "kinetic_energy": "O 93%", "motion": "stretches Ga–O"}, {"frequency_cm-1": 674, "symmetry": "B2u (∥ b)", "relative_intensity": 0, "raman_active": false, "kinetic_energy": "O 80%, Mn 18%", "motion": "stretches Mn–O and Ga–O"}]}, "structure": {"cell": {"a": 3.017, "b": 5.866, "c": 11.868}, "sites": [["Mn", "4a", 0, 0, 0], ["Ga", "4c", 0, 0.3771, 0.25], ["O", "4c", 0, 0.0584, 0.25], ["O", "8f", 0, 0.3657, 0.0826]], "relaxed_in": "r²SCAN+U (U = 1.7 eV on Mn)", "starting_structure": "a calculated one from the Alexandria database"}, "ground_state": {"method": "r²SCAN+U", "program": "dft", "energy_above_hull_meV_per_atom": 47, "magnetic_order": "antiferromagnetic"}, "notes_on_the_results": {"notes": ["The Born charges, as means over directions and each element's atoms, are 3.13 for Mn, 3.21 for Ga and −2.11 for O. A line's dipole needn't follow from the mean Born charges, since their principal values run from 1.97 to 4.71 for Mn, from 2.65 to 3.98 for Ga and from −2.62 to −1.65 for O.", "The remaining notes are on the crystal's structure and ground state.", "The crystal's relaxation began in space group P6_3/mmc with 10 atoms in the primitive cell, and didn't keep that symmetry.", "Against the structure on which the magnetic orders were first compared, the lowest one's relaxation strains the crystal by up to 6.2% and shifts atoms by up to 0.32 Å."]}, "run_times": {"this_property": ["r²SCAN+U finite-difference Γ-point phonons with their ground state (40 atoms, 48 k-points, spin-polarised): 17 min on 16 vCPUs (Intel Xeon).", "r²SCAN+U single point with Berry-phase polarisation, 18 runs (40 atoms, 75 k-points, spin-polarised): 9 s to 2.9 min each on 16 vCPUs, summing to 29 min.", "HSE06 single point (40 atoms, 18 k-points, spin-polarised): 3.8 min on 16 vCPUs (AMD EPYC).", "HSE06 DFPT permittivity and Born charges with their ground state (40 atoms, 18 k-points, further k-points of its own for the field's response, spin-polarised): 17 min on 32 vCPUs (Intel Xeon).", "Together these used 22 vCPU-hours."]}}